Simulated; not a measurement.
{"title": "Dissociative adsorption, on W(110), with half a layer of O in threefold hollows (2×1): H₂S dissociates at a bond to H", "sort": "dissociative adsorption", "process": "Steps of this sort occur in chemical vapour and atomic layer deposition. These molecules and this surface are one of many combinations that were calculated for comparison, and need not be a working process.", "equation": "H₂S → SH* + H*", "notation": "A star marks what is bound to the surface.", "surface": "W(110), with half a layer of O in threefold hollows (2×1)", "molecules": ["H₂S, hydrogen sulfide"], "series": [{"series": "on several surfaces: H₂S dissociates at a bond to H", "what_changes": "the surface", "here": "W(110), with half a layer of O in threefold hollows (2×1)"}, {"series": "on W(110), with half a layer of O in threefold hollows (2×1): HY dissociates at a bond to H", "what_changes": "the molecule HY", "here": "H₂S"}], "method": {"slab": "The slab was cut from the bulk crystal, with 4 atomic layers. The lowest 2 are held at the bulk's places. The cell has r²SCAN+rVV10's own lattice constants. For this record DFT relaxed all but the 32 held atoms of the slab's 72 (W₆₄O₈), in a periodic cell of 10.95 by 10.95 Å at 109° (1.13 nm²) that is 22.5 Å high.", "dft": "Plane-wave PAW DFT in our DFT code, with a cutoff of 540 eV (around which the plane waves fade out), a 3×3 mesh of k-points centred on Γ, Gaussian smearing of 0.2 eV and a dipole correction. Each gas is one molecule in a box, at the same cutoff. Structures were converged on r²SCAN+rVV10's own forces, to 0.03 eV/Å unless a doubt says otherwise, by our optimiser, in which a learned potential only chooses the next point. Each energy is then a single point with a search for lower electronic states, magnetic ones included. The values in rev-vdW-DF2 and RPBE are such single points on r²SCAN+rVV10's structures, and not those methods' own minima or saddles. RPBE has no dispersion term, so can put a state that dispersion binds, as it does a large adsorbed molecule, far too high.", "search": "Paths were searched with the potential PET-MAD (PET-MAD-S 1.6, learned from r²SCAN without spin), with D3(BJ) added. From 8 choices of reacting atoms it relaxed 218 poses with the bonds half made, tried to climb from 32 of them to saddles, and drove the bonds from 20 other starts, and found 28 paths, repeats included. The choices were of these sorts: with the molecule's H brought to an O atom bonded to three W, and its S to a W atom bonded to one O and ten W; with the molecule's H brought to an O atom bonded to three W, and its S to a W atom bonded to two O and ten W; over one W atom; with the molecule's H brought to a W atom bonded to one O and ten W, and its S to a W atom bonded to one O and ten W; with the molecule's H brought to a W atom bonded to two O and ten W, and its S to a W atom bonded to one O and ten W; with the molecule's H brought to a W atom bonded to one O and ten W, and its S to a W atom bonded to two O and ten W. A second learned potential made 168 further searches for saddles and relaxed 200 poses of the adsorbed gas. The path that is given began as the second potential's proposal. 9 of the lowest paths were then tried in DFT. The record gives one that runs downhill from the gas if there is one, and otherwise the lowest, preferring those without side reactions. Each saddle has a negative curvature in DFT, and was followed down on both sides. A lower path, or another reaction altogether, may exist. Any barrier between the gas and the path's start wasn't searched for in DFT.", "zero_point_terms": "They are harmonic, from the vibrations of 5 atoms at and around the reacting bonds, with all the others held. Each is for r²SCAN+rVV10's own states, and needn't suit a method whose value is between others.", "warnings": "The optimiser's points go through the program's interface for dynamics, which can warn of a trajectory's energy whenever the search jumps to an unrelated structure. A real change of electronic state at a given structure shows against its single point, and is then listed as a doubt."}, "known_errors": ["This sort of step missed our check against measurements. Against 10 barriers from the gas to the dissociation of H₂, CH₄ and NH₃ on elemental metals, derived from experiments, r²SCAN+rVV10 was off by 0.34 eV on average (55% of their mean size), and too low in 9. Of 24 differences over 0.3 eV between those cases, r²SCAN+rVV10 had the right sign in 24, and was off by 0.26 eV (35%) on average. Most of the references are for a rigid face, where ours relaxes. That of H₂ on Ru is on the way in from the gas, where ours is a later saddle. No precursor was checked.", "In 97 random steps of this kind, searched with one potential, a second search with twice the tries found a path more than 0.1 eV lower, or one with no barrier, in 16, where barriers averaged 0.9 eV. Three slower ones hadn't ended, and neither search can find a mechanism that wasn't among its routes.", "On our structures, mostly of non-metals, VASP's single points repeated 133 of r²SCAN+rVV10's barriers to 0.008 eV on average (1% of their mean size), and 159 reaction energies to 0.012 eV (1%). A finer k-mesh moved such values by under 0.01 eV on average (under 1%), and by 0.17 eV at most.", "Energies are electronic ones, extrapolated to no smearing, with no zero-point, thermal or entropy terms and no spin–orbit coupling. They hold for this slab and coverage, and the slab's size wasn't varied for this case."], "reacting_bonds": {"site_and_mechanism": "with the molecule's H brought to a W atom bonded to two O and ten W, and its S to a W atom bonded to one O and ten W (as the search began, since a pair that it drew together doesn't meet on the path)", "bonds_to_break": ["H74–S73"], "pairs_that_the_search_drew_together": ["H74–W53", "S73–W57"]}, "outcome": "One saddle was found on the path.", "values": [{"quantity": "barrier", "definition": "The energy of the saddle less that of the path's start.", "eV": {"r²SCAN+rVV10": 0.2, "rev-vdW-DF2": 0.21, "RPBE": 0.31}, "agreement": "The slab's 2 methods with dispersion span 0.01 eV, or 5% of r²SCAN+rVV10's value.", "zero_point_term_to_add_eV": {"r²SCAN+rVV10": -0.05}}, {"quantity": "saddle's energy from the gas", "definition": "The energy of the saddle less that of the reactants apart. It's negative where the saddle lies below the gas's level.", "eV": {"r²SCAN+rVV10": -0.57, "rev-vdW-DF2": -0.49, "RPBE": 0.22}, "agreement": "The slab's 2 methods with dispersion agree on the sign, and span 0.08 eV, or 14% of r²SCAN+rVV10's value. RPBE, without dispersion, has the opposite sign to r²SCAN+rVV10.", "zero_point_term_to_add_eV": {"r²SCAN+rVV10": 0.03}}, {"quantity": "reverse barrier", "definition": "The energy of the saddle less that of the path's end.", "eV": {"r²SCAN+rVV10": 1.55, "rev-vdW-DF2": 1.38, "RPBE": 1.32}, "agreement": "The slab's 2 methods with dispersion span 0.17 eV, or 11% of r²SCAN+rVV10's value.", "zero_point_term_to_add_eV": {"r²SCAN+rVV10": 0.0}}, {"quantity": "adsorption energy", "definition": "The energy of the path's start less that of the reactants apart. It's negative where the gas binds, before it reacts. Only places near the reacting sites were searched.", "eV": {"r²SCAN+rVV10": -0.77, "rev-vdW-DF2": -0.7, "RPBE": -0.08}, "agreement": "The slab's 2 methods with dispersion agree on the sign, and span 0.07 eV, or 9% of r²SCAN+rVV10's value. RPBE, without dispersion, has the same sign as r²SCAN+rVV10.", "zero_point_term_to_add_eV": {"r²SCAN+rVV10": 0.09}}, {"quantity": "reaction energy", "definition": "The energy of the path's end less that of the reactants apart. It's negative where the step releases energy. The product is the minimum in which this path ends, and may not be the lowest.", "eV": {"r²SCAN+rVV10": -2.11, "rev-vdW-DF2": -1.87, "RPBE": -1.1}, "agreement": "The slab's 2 methods with dispersion agree on the sign, and span 0.24 eV, or 11% of r²SCAN+rVV10's value. RPBE, without dispersion, has the same sign as r²SCAN+rVV10.", "zero_point_term_to_add_eV": {"r²SCAN+rVV10": 0.03}}, {"quantity": "reaction energy to the lowest product found", "definition": "The same equation's energy, to the lowest product of a separate search over sites and conformers, which a learned potential proposed and DFT relaxed. No path to that product was calculated. This case's series take this value. Its route or site, before it relaxed: over one W atom. In it S73 is bonded to H75, W52, W51 and W63; H74 is bonded to W50, W51 and W62.", "eV": {"r²SCAN+rVV10": -2.19, "rev-vdW-DF2": -1.93, "RPBE": -1.17}, "agreement": "The slab's 2 methods with dispersion agree on the sign, and span 0.26 eV, or 12% of r²SCAN+rVV10's value. RPBE, without dispersion, has the same sign as r²SCAN+rVV10."}], "rate_constants": {"about": "log₁₀ of rates in s⁻¹ over one saddle at one site, by harmonic transition-state theory. Each takes its method's energies, and r²SCAN+rVV10's quantum vibrations of the atoms that the zero-point terms cover, with those under 50 cm⁻¹ raised to that. The spread is that of the methods with dispersion. It isn't the whole error, since tunnelling, other paths, anharmonic motion and the other atoms' entropy are left out. None is given where a barrier is too low for the theory, or from a molecule that the method binds by under 3kT. They haven't been checked against measurements, and aren't rates of growth or etching.", "tables": [{"of": "From the path's start over the saddle. The molecule can desorb instead, so this doesn't rank gases by how readily they react.", "rates": [{"celsius": 100, "log10_per_second": {"r²SCAN+rVV10": 10.1, "rev-vdW-DF2": 10.0, "RPBE": null}, "spread_in_decades": 0.1}, {"celsius": 200, "log10_per_second": {"r²SCAN+rVV10": 10.6, "rev-vdW-DF2": 10.4, "RPBE": null}, "spread_in_decades": 0.2}, {"celsius": 300, "log10_per_second": {"r²SCAN+rVV10": 10.8, "rev-vdW-DF2": 10.7, "RPBE": null}, "spread_in_decades": 0.1}, {"celsius": 400, "log10_per_second": {"r²SCAN+rVV10": 11.0, "rev-vdW-DF2": 10.9, "RPBE": null}, "spread_in_decades": 0.1}]}, {"of": "Backwards from the path's end over the saddle.", "rates": [{"celsius": 100, "log10_per_second": {"r²SCAN+rVV10": -8.2, "rev-vdW-DF2": -5.9, "RPBE": -5.1}, "spread_in_decades": 2.3}, {"celsius": 200, "log10_per_second": {"r²SCAN+rVV10": -3.7, "rev-vdW-DF2": -1.9, "RPBE": -1.3}, "spread_in_decades": 1.8}, {"celsius": 300, "log10_per_second": {"r²SCAN+rVV10": -0.8, "rev-vdW-DF2": 0.7, "RPBE": 1.2}, "spread_in_decades": 1.5}, {"celsius": 400, "log10_per_second": {"r²SCAN+rVV10": 1.3, "rev-vdW-DF2": 2.5, "RPBE": 3.0}, "spread_in_decades": 1.2}]}]}, "states": {"about": "All of these are r²SCAN+rVV10's, unless a key names another method. An atom's number is its place in the cell, and a bonded neighbour is any atom within about 1.3 times the sum of the covalent radii, which at a saddle can be a mere contact. Energies count from the surface before the step, with any arriving gas far away. An imaginary wavenumber is from DFT's curvature along a direction that the optimiser's model gave, so its size is a lower limit. Stiff vibrations are the harmonic ones above 1300 cm⁻¹, of the atoms around the reacting bonds alone. Where a molecule has no bound empty level, its LUMO is a state of its box. A d band's centre is taken from 10 eV below the Fermi level to 5 eV above. The dipole is the whole cell's, and is positive where its positive end is on top.", "in_order": [{"state": "the surface before the step", "is": "a minimum", "bonded_neighbours_Å": {"W53": "O65 2.05, O68 2.07, 10 W at 2.63 to 3.19", "W57": "O69 2.04, 10 W at 2.63 to 3.20"}, "bader_charges_e": {"W53": 0.65, "W57": 0.38}, "work_function_eV": 5.13, "d_band_centres_from_the_fermi_level_eV": {"W53": -0.48, "W57": -0.55}, "dipole_e_Å": 0.0}, {"state": "the arriving gas", "is": "a molecule of H₂S", "lengths_Å": {"H74–S73": 1.34}, "stiff_vibrations_per_cm": [2703, 2716], "bonded_neighbours_Å": {"S73": "H75 1.34, H74 1.34", "H74": "S73 1.34"}, "bader_charges_e": {"S73": 0.05, "H74": -0.03}, "homo_lumo_gap_eV": {"r²SCAN+rVV10": 6.17}}, {"state": "the path's start", "is": "a minimum", "energy_eV": -0.77, "lengths_Å": {"H74–S73": 1.35, "H74–W53": 3.98, "S73–W57": 2.57}, "stiff_vibrations_per_cm": [2570, 2573], "bonded_neighbours_Å": {"W53": "O65 2.03, O68 2.07, 10 W at 2.62 to 3.22", "W57": "O69 2.16, S73 2.57, 10 W at 2.62 to 3.27", "S73": "H75 1.35, H74 1.35, W57 2.57", "H74": "S73 1.35"}, "bader_charges_e": {"W53": 0.68, "W57": 0.47, "S73": 0.0, "H74": 0.02, "sum over the atoms from the gas": 0.07}, "work_function_eV": 4.55, "dipole_e_Å": 0.35}, {"state": "the saddle", "is": "a saddle", "energy_eV": -0.57, "lengths_Å": {"H74–S73": 1.42, "H74–W53": 3.06, "S73–W57": 2.55}, "imaginary_wavenumber_per_cm": 131, "stiff_vibrations_per_cm": [1814, 2505], "bonded_neighbours_Å": {"W53": "O65 2.03, O68 2.08, 10 W at 2.65 to 3.24", "W57": "O69 2.13, S73 2.55, 10 W at 2.66 to 3.26", "S73": "H75 1.36, H74 1.42, W57 2.55", "H74": "S73 1.42"}, "bader_charges_e": {"W53": 0.66, "W57": 0.5, "S73": -0.11, "H74": 0.02, "sum over the atoms from the gas": -0.02}, "work_function_eV": 4.71, "dipole_e_Å": 0.25}, {"state": "the path's end", "is": "a minimum", "energy_eV": -2.11, "lengths_Å": {"H74–S73": 2.89, "H74–W53": 4.02, "S73–W57": 2.47}, "stiff_vibrations_per_cm": [1402, 2482], "bonded_neighbours_Å": {"W53": "O65 2.04, O68 2.08, 10 W at 2.67 to 3.20, S73 2.81", "W57": "O69 2.11, S73 2.47, 10 W at 2.67 to 3.24", "S73": "H75 1.36, W57 2.47, W58 2.51, W53 2.81", "H74": "W58 1.85, W59 1.95"}, "bader_charges_e": {"W53": 0.71, "W57": 0.57, "S73": -0.47, "H74": -0.41, "sum over the atoms from the gas": -0.82}, "work_function_eV": 4.98, "dipole_e_Å": 0.08, "other_bonds_since_the_reactants": "W53–S73, W58–S73, W58–H74 and W59–H74 formed"}]}, "structures": {"about": "Positions in Å of the reacting groups and the atoms that hold them, with the vacuum along +z. The slab is periodic in its plane, so two bonded atoms may be printed a cell apart. The minima and saddles are r²SCAN+rVV10's.", "the path's start": "W53 6.37 5.13 12.70; W57 8.99 5.20 12.79; W58 8.12 7.83 12.65; W59 7.20 10.40 12.67; S73 8.55 4.71 15.27; H74 8.69 5.94 15.83; H75 9.80 4.36 15.63", "the saddle": "W53 6.35 5.11 12.65; W57 9.01 5.22 12.79; W58 8.11 7.84 12.67; W59 7.20 10.41 12.67; S73 8.05 5.86 15.06; H74 7.36 7.07 14.78; H75 9.12 6.53 15.58", "the path's end": "W53 6.36 5.12 12.70; W57 9.03 5.23 12.77; W58 8.08 7.82 12.77; W59 7.19 10.41 12.68; S73 7.93 6.26 14.73; H74 7.08 8.89 13.89; H75 9.07 6.44 15.46"}, "run_times": ["search for the step's paths with the learned potential PET-MAD and D3(BJ) (75 atoms): 1,318 s on 16 vCPUs (AMD EPYC).", "first guesses at the step's saddles with the learned potential PET-MAD and D3(BJ) (75 atoms): 252 s on 16 vCPUs (AMD EPYC).", "searches for saddles and their ends with a learned potential, and not DFT, 3 runs (75 atoms): 15 to 30 s each on one shared H100.", "turning groups about their bonds, with no energies: 4 s on 4 vCPUs (Intel Xeon).", "relaxations with a learned potential, and not DFT, 2 runs (75 atoms): 7 to 18 s each on one shared H100.", "checks of the proposed structures with the learned potential PET-MAD and D3(BJ), 2 runs (75 atoms): 19 to 93 s each on 8 vCPUs (AMD EPYC, Intel Xeon).", "r²SCAN+rVV10 relaxation in our DFT code, with the learned potential PET-MAD choosing the steps, 9 runs (72 to 75 atoms): 97 to 633 s each on 16 vCPUs (AMD EPYC, Intel Xeon).", "r²SCAN+rVV10 single point in our DFT code, with a search for lower electronic states, 12 runs (72 to 75 atoms): 459 to 1,879 s each on 16 vCPUs (AMD EPYC, Intel Xeon, Intel Xeon 6975P-C, Intel Xeon Platinum 8488C).", "r²SCAN+rVV10 relaxation of a molecule in our DFT code, with the learned potential PET-MAD choosing the steps (3 atoms): 14 s on 8 vCPUs (AMD EPYC).", "r²SCAN+rVV10 single point of a molecule in our DFT code, with a search for lower electronic states (3 atoms): 20 s on 8 vCPUs (AMD EPYC).", "r²SCAN+rVV10 search for saddles and their ends in our DFT code, with the learned potential PET-MAD choosing the steps (75 atoms): 7,247 s on 16 vCPUs (Intel Xeon).", "search for the lowest product with the learned potential PET-MAD and D3(BJ) (75 atoms): 216 s on 16 vCPUs (AMD EPYC).", "rev-vdW-DF2 single point in our DFT code, with a search for lower electronic states, 2 runs (72 to 75 atoms): 352 to 397 s each on 16 vCPUs (AMD EPYC, Intel Xeon).", "RPBE single point in our DFT code, with a search for lower electronic states, 2 runs (72 to 75 atoms): 301 to 827 s each on 16 vCPUs (Intel Xeon).", "rev-vdW-DF2 single point of a molecule in our DFT code, with a search for lower electronic states (3 atoms): 12 s on 8 vCPUs (AMD EPYC).", "RPBE single point of a molecule in our DFT code, with a search for lower electronic states (3 atoms): 6 s on 8 vCPUs (AMD EPYC).", "rev-vdW-DF2 single points on 3 structures in our DFT code, with a search for lower electronic states (75 atoms): 1,210 s on 16 vCPUs (Intel Xeon).", "RPBE single points on 3 structures in our DFT code, with a search for lower electronic states (75 atoms): 2,448 s on 16 vCPUs (Intel Xeon).", "r²SCAN+rVV10 force constants by finite differences in our DFT code, 4 runs (72 to 75 atoms): 349 to 2,123 s each on 16 vCPUs (AMD EPYC, AMD EPYC 9755, Intel Xeon).", "r²SCAN+rVV10 force constants by finite differences in our DFT code (3 atoms): 31 s on 8 vCPUs (AMD EPYC)."]}